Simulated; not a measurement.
{"formula": "SrPdSb2", "space_group": "Cmcm", "property": "surface energy and work function", "of": {"face": "(0 1 0)", "terminations": ["Sb, with Sr at 1.23 Å beneath it as cut", "Sb, with Sr at 1.23 Å beneath it as cut"]}, "method": {"name": "r²SCAN+rVV10 on a slab", "program": "dft", "known_error": "In our r²SCAN tests, work functions were 0.2 eV too low on average and up to 0.7 (37 faces of 16 crystals), and five elements' mean surface energies within 21% of measurement; compounds' are untested."}, "notes": ["The surface stress is rough: in our test on one face of a metal, it went from 0.8 to 1.9 N/m with the mesh and the thickness.", "The cut breaks 17.3 Sr–Sb (3.54 Å) and 8.6 Sb–Sb (2.88 Å) bonds per nm², for the two new faces together.", "The slab's two sides end in the same planes, but their atoms may lie differently, so its energy and stress are their means, and any pair of numbers has one for each.", "The slab is bare and stoichiometric. A learned potential (PET-OMat) chose its cut and starting positions, from which r²SCAN+rVV10 relaxed it. A reconstruction may have been missed, and no other thickness was tried.", "The values leave out spin–orbit coupling."], "structure": {"cell": {"a": 4.649, "b": 18.367, "c": 4.981}, "sites": [["Sr", "4c", 0, 0.1063, 0.25], ["Pd", "4c", 0, 0.3179, 0.25], ["Sb", "4c", 0, 0.4608, 0.25], ["Sb", "4c", 0, 0.7456, 0.25]], "relaxed_in": "r²SCAN+rVV10", "starting_structure": "a calculated one from the Alexandria database", "slab": {"atoms": 32, "thickness_A": 18.4, "surface_cell": {"a": 6.81, "b": 6.81, "gamma": 86.0}}}, "values": {"mean_surface_energy_J_per_m2": 0.85, "work_function_eV": [4.4, 4.77], "mean_tensile_surface_stress_averaged_over_directions_N_per_m": 1.0, "outer_atoms_move_out_from_slab_middle_A": [{"Sb": -0.09}, {"Sb": -0.11}]}, "ground_state": {"method": "r²SCAN+rVV10", "program": "dft", "energy_above_hull_meV_per_atom": 18, "magnetic_order": "none"}, "notes_on_the_results": {"notes": ["Relaxing doubles the face's cell."]}, "run_times": {"this_property": ["The learned potential PET-OMat, first guess at the structure, which DFT may not use (8 atoms): 11 s on 4 vCPUs (Intel Xeon).", "The learned potential PET-OMat, screening and relaxations of candidate slabs, 3 runs (at most 112 atoms): from 31 s (1 face) to 3.6 min (14 faces) on 16 vCPUs (Intel Xeon), summing to 4.7 min.", "r²SCAN+rVV10 relaxation in a fixed cell, 3 runs (cell with vacuum, 6 steps): from 77 s (32 atoms, 24 k-points) to 1.8 min (24 atoms, 32 k-points) on 16 vCPUs, summing to 4.6 min.", "r²SCAN+rVV10 single point, 6 runs: from 20 s (8 atoms, 1,008 k-points) to 2.1 min (32 atoms, 48 k-points, cell with vacuum) on 16 vCPUs, summing to 6.7 min.", "Together these used 4.3 vCPU-hours.", "These runs were for 3 cuts of its faces together."]}}